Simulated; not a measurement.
{"formula": "C9H12O4", "space_group": "P-1", "property": "relaxed structure and formation energy", "method": {"name": "r²SCAN+rVV10", "program": "dft", "known_error": "On molecular and organic crystals with hydrogen in our tests, none with a Hubbard U, it put 14 formation energies 0.1 eV per atom below their measured enthalpies, and made volumes 5% too small, on average. Its competing phases and elements may have used any of our builds. Put on one zero, their energies agreed within 0.13 meV per atom in nine of ten, but about one magnetic run in fifty ended in another state."}, "notes": ["The hull is built from a list of measured and predicted phases of these elements, in the same method. Most of those were relaxed by a learned potential and then loosely by DFT, which in a few left the potential's cell as it was.", "The formation energy leaves out zero-point energy, which matters with so much hydrogen.", "The cohesive energy is relative to free atoms, and not to free molecules.", "An organic compound can lie far above the hull and still keep, since its bonds change only over high barriers.", "The groups are judged by their atoms' distances, and leave out bonds to metals.", "A label such as C1 counts that element's sites, in the structure's order.", "The formation energy is relative to graphite, H₂ molecules and O₂ molecules.", "Our list of phases has no other structure of this formula, so none was compared.", "In a crystal of molecules, the gap in r²SCAN+rVV10 was typically 35 to 45% narrower than by G₀W₀ in our tests."], "values": {"formation_energy_eV_per_atom": -0.414, "energy_above_hull_meV_per_atom": 150, "cohesive_energy_eV_per_atom": 4.77, "band_gap_eV": 3.71, "gap_is_direct": false, "least_direct_gap_eV": 3.77, "density_g_per_cm3": 1.42, "volume_Å3_per_atom": 8.6, "magnetic_order": "none", "covalent_groups_of_non_metals_per_formula_unit": {"C9H12O4": 1}, "dimensions_of_bonding": 0, "is_polar": false, "nearest_neighbours_Å": {"H–O": 1.01, "C–H": 1.08, "C–O": 1.23, "C–C": 1.33}, "neighbours": {"C1": "3 C (1 at 1.33 and 2 at 1.50 Å)", "C2, C3, C6 and C9": "2 H at 1.09 to 1.10 Å (106 to 108° apart) and 2 C at 1.50 to 1.54 Å (C–C–C 109 to 112°)", "C4": "2 H at 1.08 Å (118° apart) and 1 C at 1.33 Å", "C5": "4 C (1 at 1.52, 1 at 1.53 and 2 at 1.54 Å)", "C7 and C8": "2 O at 1.23 to 1.31 Å (124° apart) and 1 C at 1.52 to 1.53 Å", "H1, H2, H3, H4, H5, H6, H8, H9, H10 and H12": "1 C at 1.08 to 1.10 Å", "H7 and H11": "1 O at 1.01 Å, facing 1 O at 1.58 to 1.60 Å (O–H···O 178°)", "O1 and O4": "1 C at 1.23 Å", "O2 and O3": "1 H at 1.01 Å and 1 C at 1.31 Å"}, "lowest_mixture_of_other_formulas": [{"formula": "H2O", "space_group": "R-3", "share_of_atoms": 0.48, "formation_energy_eV_per_atom": -1.067, "structure_is_from": "the Materials Project"}, {"formula": "C", "share_of_atoms": 0.32}, {"formula": "CH4", "space_group": "I-43m", "share_of_atoms": 0.2, "formation_energy_eV_per_atom": -0.258, "structure_is_from": "the Materials Project"}], "energy_above_that_mixture_meV_per_atom": 150}, "structure": {"cell": {"a": 6.421, "b": 6.846, "c": 10.689, "alpha": 75.34, "beta": 85.48, "gamma": 71.15}, "sites": [["C", "2i", 0.0326, 0.4143, 0.2242], ["C", "2i", 0.0526, 0.4164, 0.7018], ["C", "2i", 0.0661, 0.7631, 0.7373], ["C", "2i", 0.1783, 0.4263, 0.1291], ["C", "2i", 0.3057, 0.3265, 0.7066], ["C", "2i", 0.3166, 0.671, 0.7492], ["C", "2i", 0.3883, 0.1845, 0.6122], ["C", "2i", 0.3899, 0.1858, 0.8398], ["C", "2i", 0.4076, 0.5088, 0.6678], ["H", "2i", -0.0193, 0.2882, 0.7364], ["H", "2i", 0.0004, 0.878, 0.7965], ["H", "2i", 0.0072, 0.4873, 0.5999], ["H", "2i", 0.0245, 0.8479, 0.6361], ["H", "2i", 0.2422, 0.5596, 0.1011], ["H", "2i", 0.2374, 0.3017, 0.0773], ["H", "2i", 0.3462, 0.9605, 0.9753], ["H", "2i", 0.3631, 0.5967, 0.8505], ["H", "2i", 0.3933, 0.7961, 0.7182], ["H", "2i", 0.365, 0.5875, 0.5662], ["H", "2i", 0.3541, 0.0201, 0.4349], ["H", "2i", 0.4135, 0.5565, 0.3242], ["O", "2i", 0.2704, 0.1765, 0.53], ["O", "2i", 0.2776, 0.0556, 0.8901], ["O", "2i", 0.4017, 0.9239, 0.3731], ["O", "2i", 0.4495, 0.808, 0.1082]], "relaxed_in": "r²SCAN+rVV10", "before_relaxation": {"source": "a measured one from the Crystallography Open Database", "space_group": "P-1", "cell": {"a": 6.649, "b": 7.116, "c": 10.925, "alpha": 75.88, "beta": 86.27, "gamma": 70.31}, "sites": [["C", "2i", 0.0253, 0.4392, 0.2226], ["C", "2i", 0.0602, 0.3982, 0.7032], ["C", "2i", 0.0639, 0.733, 0.7407], ["C", "2i", 0.1645, 0.4529, 0.132], ["C", "2i", 0.3067, 0.3128, 0.7083], ["C", "2i", 0.3078, 0.65, 0.7495], ["C", "2i", 0.3886, 0.1765, 0.6148], ["C", "2i", 0.3902, 0.178, 0.8388], ["C", "2i", 0.3992, 0.4904, 0.6712], ["H", "2i", 0.0044, 0.2867, 0.7372], ["H", "2i", 0.0094, 0.8261, 0.796], ["H", "2i", 0.0116, 0.4563, 0.616], ["H", "2i", 0.0186, 0.8093, 0.6549], ["H", "2i", 0.2145, 0.5689, 0.112], ["H", "2i", 0.2155, 0.3479, 0.086], ["H", "2i", 0.3465, 0.9745, 0.9521], ["H", "2i", 0.3528, 0.588, 0.8371], ["H", "2i", 0.3634, 0.7625, 0.7196], ["H", "2i", 0.368, 0.5567, 0.5825], ["H", "2i", 0.3756, 0.0065, 0.4186], ["H", "2i", 0.4467, 0.565, 0.3173], ["O", "2i", 0.2777, 0.1741, 0.5317], ["O", "2i", 0.2935, 0.0448, 0.8833], ["O", "2i", 0.4108, 0.9336, 0.3678], ["O", "2i", 0.465, 0.8075, 0.1056]]}}, "measured": ["Measured at 295 K: a = 6.649 Å, b = 7.116 Å, c = 10.925 Å, α = 75.88°, β = 86.27° and γ = 70.31° (Foces-Foces et al., Acta Crystallographica E, 2007; COD 2212628). The relaxed volume is 8.8% smaller. In the measured cell, the relaxed fractional coordinates put every atom but H within 0.22 Å of its measured place, and every H within 0.36 Å. A measured place of H is often rough, above all where it was found with X-rays, which hardly see H and put it too near the atom that it is bonded to."], "notes_on_the_results": {"notes": ["DFT reaches this structure both by itself and after a learned potential has taken the relaxation's first steps. No distortion of lower symmetry was looked for, except any that an order of spins or orbitals brings, so the crystal may be unstable against one.", "Its volume ends 9% smaller than in the measured structure from which it began. The calculation leaves out thermal and zero-point expansion.", "The strongest bonds, judged by their lengths, form separate C₉H₁₂O₄ groups, and the shortest contact between those is H–O at 1.58 Å. Between atoms other than H it is O–O at 2.59 Å.", "No moments survive from a start with parallel spins.", "The band gap is indirect, from Γ to the zone-boundary point k = (0.5, 0.5, 0). The least direct gap lies at Γ. Here k is in the reciprocal axes of the conventional cell."]}, "run_times": {"relaxation_and_ground_state": ["The learned potential PET-MAD, first guess at the structure, which DFT may not use (50 atoms): 32 s on 4 vCPUs (AMD EPYC).", "r²SCAN+rVV10 single point, 2 runs (50 atoms, 24 k-points, spin-polarised): 11 to 13 s each on 16 vCPUs (AMD EPYC).", "r²SCAN+rVV10 relaxation, 4 runs (50 atoms): from 12 s (24 k-points, 2 steps) to 33 s (24 k-points, 15 steps) on 16 vCPUs (AMD EPYC), summing to 77 s.", "r²SCAN+rVV10 single point with band energies, 3 runs (50 atoms, 24 k-points): from 9 s (bands at 15 k-points) to 22 s (bands at 114 k-points) on 16 vCPUs (AMD EPYC), summing to 42 s.", "Together these used 40 vCPU-minutes."]}}